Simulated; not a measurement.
{"formula": "Mg30NiCrO32", "space_group": "P4/mmm", "property": "refractive index and optical absorption", "method": {"name": "r²SCAN+U by independent particles, moved to HSE06's gap, without excitons, local fields, phonons or spin–orbit coupling", "program": "dft", "known_error": "We have no test on magnets, and in our tests on 54 other crystals with direct gaps over 1.2 eV, it missed the refractive index measured below the gap by 3% on average."}, "notes": ["In a magnet one shift for all transitions is crude, and those within an ion's own shell, which colour many such crystals, are missing.", "The onsets share the error of HSE06's gap. In our tests on 44 magnetic insulators of 3d metals, HSE06 missed the measured gap, mostly an edge of absorption, by 0.7 eV on average, and was usually too wide.", "The remaining notes are on the crystal's structure and ground state.", "In our tests on oxides, the gap in r²SCAN with a U missed measured ones by 0.5 eV on average, and was about as often too wide as too narrow.", "r²SCAN+U can choose the wrong magnetic order, or give one to a crystal that really has none."], "caution": "Some of these results are doubtful; see the notes after them.", "structure": {"cell": {"a": 8.396, "c": 8.473}, "sites": [["Mg", "1a", 0, 0, 0], ["Mg", "1c", 0.5, 0.5, 0], ["Mg", "2e", 0, 0.5, 0.5], ["Mg", "2f", 0, 0.5, 0], ["Mg", "4j", 0.2498, 0.2498, 0], ["Mg", "4k", 0.249, 0.249, 0.5], ["Mg", "8s", 0.2497, 0, 0.2504], ["Mg", "8t", 0.2507, 0.5, 0.248], ["Ni", "1b", 0, 0, 0.5], ["Cr", "1d", 0.5, 0.5, 0.5], ["O", "2g", 0, 0, 0.2493], ["O", "2h", 0.5, 0.5, 0.2346], ["O", "4i", 0, 0.5, 0.2511], ["O", "4l", 0.2494, 0, 0], ["O", "4m", 0.2513, 0, 0.5], ["O", "4n", 0.2471, 0.5, 0], ["O", "4o", 0.2498, 0.5, 0.5], ["O", "8r", 0.2499, 0.2499, 0.2507]], "relaxed_in": "r²SCAN+U (U = 2.4 eV on Ni and 1 eV on Cr)", "starting_structure": "a calculated one from the Materials Project"}, "values": {"refractive_index_at_long_wavelengths": 1.7, "electronic_permittivity": 2.89, "refractive_index_at_589_nm": 1.72, "refractive_index_at_589_nm_by_polarisation": {"across c": 1.71, "along c": 1.72}, "birefringence_at_long_wavelengths": 0.001, "birefringence_at_589_nm": 0.002, "abbe_number": null, "onset_of_direct_absorption_at_1_per_μm_eV": 6.03, "onset_above_band_gap_eV": 3.62, "onset_of_direct_absorption_at_10_per_μm_eV": 6.99, "direct_absorption_at_589_nm_per_μm": 0, "efficiency_of_an_ideal_solar_cell_0.5_μm_thick_by_direct_absorption_percent": 0.2}, "ground_state": {"method": "r²SCAN+U", "program": "dft", "energy_above_hull_meV_per_atom": 31, "magnetic_order": "ferromagnetic", "kind_of_order_is_decided_in_this_method": false}, "notes_on_the_results": {"notes": ["Every transition is moved up by 1.27 eV, which makes the least direct gap 2.83 eV, as in HSE06. The band gap in HSE06 is 2.40 eV, and without phonons nothing is absorbed between the two. The calculated cell is nearly 32 copies of a smaller one, whose bands it folds together, so the least direct gap here may be an indirect gap of that smaller cell.", "The transition across r²SCAN+U's least direct gap, at R in this cell's folded zone, is forbidden or nearly so: its Kane energy 2|p|²/m is under 0.01 eV. No transition at that point up to 3.0 eV higher has a mean Kane energy of 1 eV.", "Direct absorption that is under 1 per μm, but can still matter in a thick piece, begins at the least direct gap of 2.83 eV.", "Some polarisation reaches 1 per μm at 5.95 eV, and at 6.23 eV all of them do, a spread of 0.28 eV. By axis, it is first reached at 6.23 eV across c and 5.95 eV along c.", "The mean index rises by 0.0113 from 656 to 486 nm, for an Abbe number of 63.4, which doesn't count, since with phonons the crystal would absorb some of that light across its indirect gap.", "Sunlight (AM1.5G) offers 7.5 mA/cm² above the band gap of 2.40 eV, of which a film 500 nm thick on a mirror, with no reflection at its front, absorbs 0.1 by direct transitions. With only the radiative loss of a perfect absorber with that gap, a film's efficiency would be 0.2%.", "The remaining notes are on the crystal's structure and ground state.", "The lowest calculated mixture of competing phases rests on the fitted energy of Ni, with which that metal's compounds are usually off by 0.1 eV for each of its atoms, and seldom by over 0.3. Alloys and other metal-rich compounds of Ni are left out in r²SCAN+U, and one of them might lower the mixture.", "The magnetic order is undecided, since the lowest states are too close to rank with confidence."]}, "run_times": {"this_property": ["HSE06 single point with band energies (64 atoms, 8 k-points, bands at 3 k-points, spin-polarised): 2.0 min on 32 vCPUs (AMD EPYC).", "r²SCAN+U single point with independent-particle optics (64 atoms, 128 k-points, 424 bands, k·p interpolation between the k-points, spin-polarised): 4.6 min on 16 vCPUs (Intel Xeon).", "r²SCAN+U single point with independent-particle optics (64 atoms, 128 k-points, 1 k-point for the optics, 92 empty bands, spin-polarised): 4.9 min on 16 vCPUs (Intel Xeon).", "Together these used 3.6 vCPU-hours."]}}